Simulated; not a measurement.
{"formula": "La8AsTe4S3", "space_group": "R-3m", "property": "relaxed structure and formation energy", "method": {"name": "r²SCAN+rVV10", "program": "dft"}, "notes": ["A learned potential took the relaxation's first steps, and DFT finished it. No distortion of lower symmetry was looked for, except any that an order of spins or orbitals brings, so the crystal may be unstable against one.", "The values with spin–orbit coupling rest on a further run, with no atom moved. All the others leave it out.", "The hull is built from a list of measured and predicted phases of these elements, in the same method. Most of those were relaxed by a learned potential and then loosely by DFT, which in a few left the potential's cell as it was.", "The states at the Fermi level are averaged over about 0.1 eV.", "A label such as La1 counts that element's sites, in the structure's order.", "The formation energy is relative to double hcp La, grey As, trigonal Te and orthorhombic S₈.", "Our list of phases has no other structure of this formula, so none was compared."], "values": {"formation_energy_eV_per_atom": -2.088, "energy_above_hull_meV_per_atom": 5, "cohesive_energy_eV_per_atom": 5.6, "band_gap_eV": 0.0, "states_at_fermi_level_per_eV_per_atom": 0.37, "unenhanced_sommerfeld_coefficient_mJ_per_K2_per_mol_of_atoms": 0.86, "density_g_per_cm3": 6.23, "volume_Å3_per_atom": 29.88, "magnetic_order": "none", "formation_energy_with_spin_orbit_eV_per_atom": -2.086, "band_gap_with_spin_orbit_eV": 0.0, "states_at_fermi_level_with_spin_orbit_per_eV_per_atom": 0.37, "dimensions_of_bonding": 3, "is_polar": false, "nearest_neighbours_Å": {"La–S": 2.95, "La–As": 2.98, "La–Te": 3.24}, "neighbours": {"La1": "3 S at 2.95 Å, 3 Te at 3.28 Å and 3 La at 3.99 Å [LaS₃Te₃ octahedron, angles 83 to 95°]", "La2": "2 S at 2.95 Å, 1 As at 2.98 Å, 3 Te (1 at 3.24 and 2 at 3.27 Å) and 3 La (1 at 3.99 and 2 at 4.04 Å) [LaS₂AsTe₃ octahedron, angles 83 to 95°]", "As": "6 La at 2.98 Å", "Te1": "6 La at 3.24 Å", "Te2": "6 La (4 at 3.27 and 2 at 3.28 Å)", "S": "6 La at 2.95 Å"}, "lowest_mixture_of_other_formulas": [{"formula": "La6AsTe5", "space_group": "C2/m", "share_of_atoms": 0.5, "formation_energy_eV_per_atom": -1.866, "structure_is_from": "Alexandria"}, {"formula": "LaS", "space_group": "Fm-3m", "share_of_atoms": 0.375, "formation_energy_eV_per_atom": -2.466, "structure_is_from": "the Materials Project"}, {"formula": "La3AsTe2", "space_group": "C2/m", "share_of_atoms": 0.125, "formation_energy_eV_per_atom": -1.887, "structure_is_from": "Alexandria"}], "energy_above_that_mixture_meV_per_atom": 5}, "structure": {"cell": {"a": 8.672, "c": 22.018}, "sites": [["La", "6c", 0, 0, 0.2629], ["La", "18h", 0.1648, 0.8352, 0.5951], ["As", "3a", 0, 0, 0], ["Te", "3b", 0, 0, 0.5], ["Te", "9d", 0.5, 0, 0.5], ["S", "9e", 0.5, 0, 0]], "relaxed_in": "r²SCAN+rVV10", "before_relaxation": {"source": "a calculated one from the Alexandria database", "space_group": "R-3m", "cell": {"a": 8.7, "c": 22.062}, "sites": [["La", "6c", 0, 0, 0.2629], ["La", "18h", 0.1646, 0.8354, 0.5951], ["As", "3a", 0, 0, 0], ["Te", "3b", 0, 0, 0.5], ["Te", "9d", 0.5, 0, 0.5], ["S", "9e", 0.5, 0, 0]]}}, "notes_on_the_results": {"notes": ["Through its 3 Te and 3 S, La1 shares edges with 12 La, and corners with 6 La (La–S/Te–La 180°). Through its 1 As, 3 Te and 2 S, La2 shares edges with 12 La, and corners with 6 La (La–S/As/Te–La 180°).", "No lower state came from starting with parallel spins."], "on_the_method": {"known_error": "On compounds with a large volume per atom in our tests, it missed measured formation enthalpies by 0.06 eV per atom and volumes by 1.7% on average. Its competing phases and elements may have used any of our builds. Put on one zero, their energies agreed within 0.13 meV per atom in nine of ten, but about one magnetic run in fifty ended in another state."}}, "run_times": {"relaxation_and_ground_state": ["The learned potential PET-MAD, first guess at the structure, which DFT may not use (16 atoms): 13 s on 4 vCPUs (AMD EPYC).", "r²SCAN+rVV10 single point, 2 runs (16 atoms): 20 s (4×4×4 k-mesh, light settings) and 25 s (25 k-points, spin-polarised) on 4 vCPUs (AMD EPYC).", "r²SCAN+rVV10 single point, 3 runs (16 atoms): from 9 s (4×4×4 k-mesh, spin-polarised, light settings) to 22 s (448 k-points) on 16 vCPUs (AMD EPYC), summing to 43 s.", "r²SCAN+rVV10 relaxation (16 atoms, 108 k-points, 5 steps): 17 s on 16 vCPUs (AMD EPYC).", "r²SCAN+rVV10 single point with band energies (16 atoms, 100 k-points, bands at 65 k-points): 28 s on 16 vCPUs (AMD EPYC).", "r²SCAN+rVV10 single point with density of states (16 atoms, 50 k-points, 400-point k-mesh for the density of states): 18 s on 16 vCPUs (AMD EPYC).", "r²SCAN+rVV10+SOC single point with density of states (16 atoms, 50 k-points, 400-point k-mesh for the density of states): 65 s on 16 vCPUs (AMD EPYC).", "Together these used 49 vCPU-minutes."]}}